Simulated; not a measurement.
{"formula": "Ca2Mg3Zn", "space_group": "R-3m", "property": "optical response and colour of a metal", "method": {"name": "r²SCAN", "program": "dft", "known_error": "In our tests on 21 metals, its reflectance near 633 nm missed the measured one by 4 percentage points in the median, but by 19 to 28 in copper, TiN and AuAl₂, and in an earlier test by 38 in VN."}, "notes": ["The spectrum is that of independent particles, without local fields or spin–orbit coupling. The free electrons' damping isn't calculated, but taken as 0.1 eV. The transitions between bands are smeared by 0.1 eV, and their lifetimes, which would smooth peaks and dips, are left out.", "A reflectance is a flat surface's at normal incidence, and the colour is that of its mirror reflection in daylight. They and ε are means over polarisations. The film is free-standing and has that mean ε, and the sunlight is AM1.5G. The sphere is far smaller than the wavelength, and a value for a range is a mean over photon energy.", "The lowest plasmon is taken as the first energy at which ε₁ rises through zero with an ε₂ under 2, or under 5 if that zero is sharp. The strongest peak of energy loss can lie far higher. Over 8 eV ε₁ often grazes zero, so the plasmon can be many eV wide, and another zero could have counted. Its energy hasn't been tested against measurement."], "values": {"unscreened_plasma_energy_of_free_electrons_eV": 5.37, "least_unscreened_plasma_energy_over_polarisations_eV": 5.26, "polarisation_of_plasmon_and_onset": "none, as they are those of the mean ε", "lowest_plasmon_eV": 10.45, "interband_onset_eV": null, "reflectance_percent": {"450 nm": 61, "550 nm": 82, "633 nm": 85, "650 nm": 85}, "permittivity_at_633_nm": {"ε1": -16, "ε2": 5.9}, "interband_ε2": {"0.5 eV": 62, "0.75 eV": 48, "1 eV": 38, "1.25 eV": 22, "1.5 eV": 17, "2 eV": 5.3, "3 eV": 4.5, "5 eV": 3.1}, "plasmonic_quality_−ε1/ε2_at_633_nm": 2.7, "colour_CIELAB": {"L*": 92, "a*": -3, "b*": 15, "C*": 15}, "sunlight_absorbed_by_an_opaque_piece_percent": 21, "daylight_through_a_10_nm_film_percent": 48, "width_of_hyperbolic_range_eV": 0.0, "absorption_of_a_small_sphere_in_water_um2_per_um3": {"400 to 700 nm": 35, "700 to 1350 nm": 2.6}, "mean_interband_ε2_from_800_to_2500_nm": 35}, "structure": {"cell": {"a": 6.059, "c": 14.666}, "sites": [["Ca", "6c", 0, 0, 0.3733], ["Mg", "9d", 0.5, 0, 0.5], ["Zn", "3a", 0, 0, 0]], "relaxed_in": "r²SCAN", "starting_structure": "a calculated one from the Alexandria database"}, "ground_state": {"method": "r²SCAN", "program": "dft", "energy_above_hull_meV_per_atom": 34, "magnetic_order": "none"}, "notes_on_the_results": {"notes": ["The free electrons' plasma energy is 5.37 eV (5.3 across c and 5.6 along c). With the transitions between bands, the lowest plasmon lies at 10.45 eV, where the mean ε₁ rises through zero and ε₂, with the free electrons' part, is 0.17.", "Up to 8 eV, the mean ε₂ of the transitions between bands has a local peak of 5.3 at 3.4 eV. It is already over 1 at 0.3 eV, the lowest energy that is looked at, so no onset is given. A clear window, in which it stays under 1 just above the plasmon, is looked for only where the plasmon lies under 5 eV.", "At 633 nm, depending on the polarisation, it reflects 84% across c and 86% along c, a contrast of 2 points.", "The absorption of a small sphere of it in water has no strong, clear peak between 0.5 and 5 eV, but rises to 146 μm² per μm³ by 5 eV. The sphere's plasmon needs ε₁ near −3.5 and a small ε₂.", "The remaining notes are on the crystal's structure and ground state.", "Another structure of this formula, one from Alexandria in space group P6_3/mmc, lies 14 meV per atom below the crystal."]}, "run_times": {"this_property": ["r²SCAN single point with independent-particle optics (6 atoms, 7×7×7 k-mesh, 86 bands, k·p interpolation between the k-points): 43 s on 4 vCPUs (AMD EPYC)."]}}